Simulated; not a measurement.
{"formula": "Tb2Pd2Pb", "space_group": "P4/mbm", "property": "electric field gradients and quadrupole couplings", "method": {"name": "r²SCAN", "program": "our DFT code", "known_error": "In our tests on 74 crystals, 83 quadrupole couplings of various elements lay typically 10% from the measured ones, and within 25% four times in five, though small ones can be far off."}, "notes": ["The gradients are for atoms at rest. Vzz is the tensor's principal value of largest size. A coupling is the size of eQVzz/h, for the isotope's tabulated quadrupole moment Q (Stone, IAEA, INDC(NDS)-0833, 2021).", "Spin–orbit coupling is left out, which can move the gradients at and beside Pb. In our tests it moved some heavy elements' by next to nothing, and Bi's in Bi₂Se₃ by over half.", "The gradient at Pd is what is left of large parts that cancel. In our repeats of gradients over 0.3 × 10²¹ V/m² that passed our other checks, our DFT code's and VASP's sizes differed by over a quarter at 3 of 36 sites of Pd and 12 of 55 of Pt.", "We haven't compared a gradient at Pb with measurement, so the known error doesn't cover it.", "In our tests on five metals of lanthanides with 4f in the core, each relaxed in both codes, our DFT code's and VASP's gradients at atoms other than the lanthanide and Pt differed by up to a quarter, and small ones and their asymmetries by more.", "Any hyperfine field from the 4f moments of Tb is left out.", "The remaining notes are on the crystal's structure and ground state.", "Tb is calculated as trivalent, with its 4f electrons held in the core, so their moment and levels are left out. Its PAW file is pslibrary's, regenerated with an added f projector that was set by agreement with VASP.", "The ground state's values with spin–orbit coupling are our DFT code's without it, plus the changes that VASP finds in r²SCAN, since our DFT code can't add it with our PAW files that hold 4f electrons in the core."], "caution": "Some of these results are doubtful; see the notes after them.", "structure": {"cell": {"a": 7.827, "c": 3.659}, "sites": [["Tb", "4g", 0.1731, 0.6731, 0], ["Pd", "4h", 0.3751, 0.8751, 0.5], ["Pb", "2b", 0, 0, 0.5]], "relaxed_in": "r²SCAN", "starting_structure": "a measured one from the Crystallography Open Database"}, "values": {"sites": {"Tb": {"Vzz_1e21_V_per_m2": null}, "Pd": {"Vzz_1e21_V_per_m2": 11.6, "asymmetry": 0.23, "Vzz_axis": "along c", "isotope": "105Pd", "quadrupole_coupling_size_MHz": 185, "highest_NQR_line_MHz": 54.9}, "Pb": {"Vzz_1e21_V_per_m2": 21.0, "asymmetry": 0.0}}}, "ground_state": {"method": "r²SCAN", "program": "our DFT code", "energy_above_hull_meV_per_atom": 0, "magnetic_order_without_4f_moments": "none"}, "notes_on_the_results": {"notes": ["In 10²¹ V/m², Vzz comes out as +10.3 (asymmetry 0.64) at Tb. That isn't given as a value, since the 4f electrons are frozen as a round shell, which leaves out their own gradient.", "By Löwdin's projections, Pd's d orbitals hold 9.33 electrons, and dxy + dx²−y² − (dxz + dyz)/2 − dz² is +0.02, with z along the axis of Vzz. These counts move charge from anions to cations, so they compare only between sites with like neighbours, and to about 0.03 electron. A positive imbalance makes Vzz more positive, but uneven p orbitals, which aren't counted, often outweigh it.", "At Pb, a coarser mesh of k-points may change the gradient by up to a quarter, or by 0.04 × 10²¹ V/m² where it is small."]}, "run_times": {"this_property": ["Our DFT code, r²SCAN single point with electric field gradients (10 atoms, 1,782 k-points): 20 s on 16 vCPUs (AMD EPYC).", "Our DFT code, r²SCAN single point with electric field gradients (10 atoms, 768 k-points): 38 s on 4 vCPUs (AMD EPYC).", "Our DFT code, r²SCAN single point (10 atoms, 400 k-points): 33 s on 4 vCPUs (AMD EPYC).", "Together these used 10 vCPU-minutes."]}}